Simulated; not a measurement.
{"formula": "HgPtCl5", "space_group": "C2/c", "property": "electric field gradients and quadrupole couplings", "method": {"name": "r²SCAN+rVV10", "program": "dft", "known_error": "These runs use's own PAW data, which differ from the ground state's."}, "notes": ["The gradients are for atoms at rest. Vzz is the tensor's principal value of largest size. A coupling is the size of eQVzz/h, for the isotope's tabulated quadrupole moment Q (Stone, IAEA, INDC(NDS)-0833, 2021). A site's number counts its element's sites in the structure's order.", "Spin–orbit coupling is left out, which can move the gradients at and beside Hg and Pt. In our tests it moved some heavy elements' by next to nothing, and Bi's in Bi₂Se₃ by over half.", "We haven't compared a gradient at Hg with measurement, so the known error doesn't cover it."], "caution": "The crystal's structure or ground state is in some doubt; see the notes after the results.", "values": {"sites": {"Hg": {"Vzz_1e21_V_per_m2": 26.4, "asymmetry": 0.65, "Vzz_axis": "at 88° to its shortest bond (to Cl)", "isotope": "201Hg", "quadrupole_coupling_size_MHz": 247, "highest_NQR_line_MHz": 132}, "Pt": {"Vzz_1e21_V_per_m2": null}, "Cl1": {"Vzz_1e21_V_per_m2": -23.0, "asymmetry": 0.68, "isotope": "35Cl", "quadrupole_coupling_size_MHz": 45.4, "highest_NQR_line_MHz": 24.4}, "Cl2": {"Vzz_1e21_V_per_m2": -20.7, "asymmetry": 0.74, "isotope": "35Cl", "quadrupole_coupling_size_MHz": 40.9, "highest_NQR_line_MHz": 22.2}, "Cl3": {"Vzz_1e21_V_per_m2": 23.6, "asymmetry": 0.39, "isotope": "35Cl", "quadrupole_coupling_size_MHz": 46.6, "highest_NQR_line_MHz": 23.9}}}, "structure": {"cell": {"a": 12.157, "b": 6.195, "c": 9.712, "beta": 111.47}, "sites": [["Hg", "4e", 0, 0.446, 0.25], ["Pt", "4a", 0, 0, 0], ["Cl", "4e", 0, 0.8613, 0.25], ["Cl", "8f", 0.117, 0.2946, 0.4999], ["Cl", "8f", 0.1644, 0.1999, 0.1418]], "relaxed_in": "r²SCAN+rVV10", "starting_structure": "a calculated one from the Alexandria database"}, "ground_state": {"method": "r²SCAN+rVV10", "program": "dft", "energy_above_hull_meV_per_atom": 87, "magnetic_order": "none"}, "notes_on_the_results": {"notes": ["In 10²¹ V/m², Vzz comes out as −6.12 (asymmetry 0.43) at Pt. That isn't given as a value, since it's what is left of large parts that cancel, on which our codes have disagreed.", "At Cl1, Cl2 and Cl3, a coarser mesh of k-points may change the gradient by up to a quarter, or by 0.04 × 10²¹ V/m² where it is small.", "The remaining notes are on the crystal's structure and ground state.", "The crystal's relaxation moved far from the starting structure.", "The ground state's bands, in r²SCAN+rVV10, touch or overlap only slightly, and that functional can close a real gap."]}, "run_times": {"this_property": ["r²SCAN+rVV10 single point with electric field gradients (14 atoms, 576 k-points): 78 s on 4 vCPUs (Intel Xeon).", "r²SCAN+rVV10 single point with electric field gradients on a coarser k-mesh as a check (14 atoms, 288 k-points): 52 s on 4 vCPUs (Intel Xeon).", "Together these used 8.7 vCPU-minutes."]}}